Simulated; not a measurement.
{"formula": "NaSb3F10", "space_group": "P6_3", "property": "effective masses", "method": {"name": "r²SCAN without spin–orbit coupling or phonons, as the bare bands' conductivity masses, averaged over each edge's carriers at 300 K", "program": "The DFT code and BoltzTraP2 26.3.1", "known_error": "We have no test on bands as narrow as its holes', whose masses depend strongly on the functional, and whose real carriers often hop as small polarons, while in our tests the electrons' masses of 12 semiconductors were 8% off HSE06's."}, "notes": ["A carrier's mass is the harmonic mean over directions.", "The distance to the next band is the least at one k-point, among the states within 0.1 eV of the edge.", "Spin–orbit coupling on its heavy atoms can change the masses markedly.", "Coordinates of k are in the reciprocal axes of the conventional cell.", "The remaining notes are on the crystal's structure and ground state.", "The gap of a halide in r²SCAN is typically 25 to 35% too narrow, by our tests."], "caution": "Some of these results are doubtful; see the notes after them.", "values": {"electron_mass_mₑ": 2.4, "electron_masses_by_direction_mₑ": {"in the ab plane": 2.2, "along c": 3.1}, "electron_density_of_states_mass_mₑ": 3.4, "effective_density_of_conduction_states_at_300_K_per_cm3": 1.6e+20, "conduction_bottom_at": "Γ", "distance_to_the_next_conduction_band_eV": 0.0, "hole_mass_mₑ": 6.8, "hole_masses_by_direction_mₑ": {"in the ab plane": 9.7, "along c": 4.2}, "hole_density_of_states_mass_mₑ": 9.8, "effective_density_of_valence_states_at_300_K_per_cm3": 7.7e+20, "valence_top_at": "near k = (0, 0, 0.16)", "distance_to_the_next_valence_band_eV": 0.0}, "structure": {"cell": {"a": 8.226, "c": 7.634}, "sites": [["Na", "2b", "1/3", "2/3", 0], ["Sb", "6c", 0.1193, 0.3398, 0.4137], ["F", "2b", "1/3", "2/3", 0.4231], ["F", "6c", 0.0367, 0.5426, 0.8816], ["F", "6c", 0.1107, 0.8861, 0.8241], ["F", "6c", 0.1922, 0.3951, 0.1691]], "relaxed_in": "r²SCAN", "starting_structure": "a measured one from the Crystallography Open Database"}, "ground_state": {"method": "r²SCAN", "program": "dft", "energy_above_hull_meV_per_atom": 0, "magnetic_order": "none"}, "notes_on_the_results": {"notes": ["The conduction band comes within 0.02 eV of its bottom at a point near k = (0, 0, 0.16) too.", "With spin–orbit coupling the conduction bottom is at A, so the electrons' masses may differ from these."]}, "run_times": {"this_property": ["r²SCAN single point with band energies, 5 runs (28 atoms, 3×3×3 k-mesh): from 11 s (bands at 20 k-points) to 83 s (bands at 320 k-points) on 16 vCPUs (AMD EPYC), summing to 4.9 min.", "r²SCAN single point with band energies (28 atoms, 3×3×3 k-mesh, bands at 1 k-point): 37 s on 4 vCPUs (AMD EPYC).", "BoltzTraP2, band interpolation and Boltzmann transport (28 atoms, 10 bands, 356 irreducible k-points): 7 s on 4 vCPUs (Intel Xeon).", "Together these used 81 vCPU-minutes."]}}